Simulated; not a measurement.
{"formula": "Sc11Si10", "space_group": "I4/mmm", "property": "surface energy and work function", "of": {"face": "(1 1 0)", "termination": "half a plane of Si, with 2 Si at 0.59 Å and ScSi2 at 0.96 Å beneath it as cut"}, "method": {"name": "r²SCAN on a slab", "program": "dft", "known_error": "In our r²SCAN tests, work functions were 0.2 eV too low on average and up to 0.7 (37 faces of 16 crystals), and five elements' mean surface energies within 21% of measurement; compounds' are untested."}, "notes": ["The surface stress is rough: in our test on one face of a metal, it went from 0.8 to 1.9 N/m with the mesh and the thickness.", "The cut leaves half of one plane on each side, and a face that ends in a whole plane can have very different values.", "The cut breaks 27.8 Sc–Si (2.68 to 3.16 Å), 18.5 Sc–Sc (3.34 to 3.58 Å) and 1.9 Si–Si (2.39 Å) bonds per nm², for the two new faces together.", "The slab is bare and stoichiometric. A learned potential (PET-OMat) chose its cut and starting positions, from which r²SCAN relaxed it. A reconstruction may have been missed, and no other thickness was tried."], "values": {"surface_energy_J_per_m2": 1.52, "work_function_eV": 4.46, "tensile_surface_stress_averaged_over_directions_N_per_m": 1.8, "outer_atoms_move_out_from_slab_middle_A": {"Si": -0.02}}, "structure": {"cell": {"a": 10.12, "c": 15.104}, "sites": [["Sc", "4e", 0, 0, 0.3371], ["Sc", "8h", 0.1812, 0.1812, 0], ["Sc", "16n", 0, 0.2517, 0.1883], ["Sc", "16n", 0, 0.3236, 0.3972], ["Si", "4d", 0, 0.5, 0.25], ["Si", "4e", 0, 0, 0.109], ["Si", "8h", 0.3813, 0.3813, 0], ["Si", "8i", 0.3667, 0, 0], ["Si", "16m", 0.2086, 0.2086, 0.3186]], "relaxed_in": "r²SCAN", "starting_structure": "a guess, made by putting other elements into another crystal's structure, and relaxing or resizing it with learned potentials", "slab": {"atoms": 84, "thickness_A": 14.3, "surface_cell": {"a": 10.4, "b": 10.4, "gamma": 93.1}}}, "ground_state": {"method": "r²SCAN", "program": "dft", "energy_above_hull_meV_per_atom": 51, "magnetic_order": "none"}, "notes_on_the_results": {"notes": ["Another cut of this face gives 1.59 J/m², as the mean of its two sides."]}, "run_times": {"this_property": ["The learned potential PET-OMat, first guess at the structure, which DFT may not use (42 atoms): 9 s on 4 vCPUs (AMD EPYC).", "The learned potential PET-OMat, screening and relaxations of candidate slabs, 5 runs: from 58 s (at most 112 atoms, 1 face) to 4.9 min (at most 200 atoms, 8 faces) on 16 vCPUs, summing to 10 min.", "r²SCAN relaxation in a fixed cell, 6 runs (84 atoms, 16 k-points, cell with vacuum): from 79 s (7 steps) to 2.9 min (6 steps) on 16 vCPUs, summing to 12 min.", "r²SCAN single point, 9 runs: from 56 s (42 atoms, 324 k-points) to 3.0 min (84 atoms, 36 k-points, cell with vacuum) on 16 vCPUs, summing to 16 min.", "Together these used 10 vCPU-hours.", "These runs were for 6 cuts of its faces together."]}}